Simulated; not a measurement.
{"formula": "BaMgAgAs2", "space_group": "I-4m2", "property": "electric field gradients and quadrupole couplings", "method": {"name": "r²SCAN", "program": "dft", "known_error": "In our tests on 74 crystals, 83 quadrupole couplings of various elements lay typically 10% from the measured ones, and within 25% four times in five, though small ones can be far off."}, "notes": ["The gradients are for atoms at rest. Vzz is the tensor's principal value of largest size. A coupling is the size of eQVzz/h, for the isotope's tabulated quadrupole moment Q (Stone, IAEA, INDC(NDS)-0833, 2021)."], "caution": "Some of these results are doubtful; see the notes after them.", "values": {"sites": {"Ba": {"Vzz_1e21_V_per_m2": 3.14, "asymmetry": 0.0, "isotope": "137Ba", "quadrupole_coupling_size_MHz": 17.9, "highest_NQR_line_MHz": 8.95}, "Mg": {"Vzz_1e21_V_per_m2": 0.3, "asymmetry": 0.0, "isotope": "25Mg", "quadrupole_coupling_size_MHz": 1.45, "highest_NQR_line_MHz": 0.434}, "Ag": {"Vzz_1e21_V_per_m2": -0.07, "asymmetry": 0.0}, "As": {"Vzz_1e21_V_per_m2": 12.3, "asymmetry": 0.85, "Vzz_axis": "along c", "isotope": "75As", "quadrupole_coupling_size_MHz": 92.6, "highest_NQR_line_MHz": 51.5}}}, "structure": {"cell": {"a": 4.362, "c": 12.857}, "sites": [["Ba", "2a", 0, 0, 0], ["Mg", "2c", 0, 0.5, 0.25], ["Ag", "2d", 0, 0.5, 0.75], ["As", "4e", 0, 0, 0.3728]], "relaxed_in": "r²SCAN", "starting_structure": "a calculated one from the Alexandria database"}, "ground_state": {"method": "r²SCAN", "program": "dft", "energy_above_hull_meV_per_atom": 72, "magnetic_order": "none"}, "notes_on_the_results": {"notes": ["By Löwdin's projections, As's p orbital along the axis of Vzz holds 1.29 electrons, and the two across it 1.46 each on average. These counts move charge from anions to cations, so they compare only between sites with like neighbours, and to about 0.03 electron. In our tests an imbalance of under 0.2 electron followed the gradient poorly.", "At Ba, Mg and Ag, a coarser mesh of k-points may change the gradient by up to a quarter, or by 0.04 × 10²¹ V/m² where it is small.", "Where the asymmetry is near 1, Vzz's sign and axis say little."]}, "run_times": {"this_property": ["r²SCAN single point with electric field gradients, 2 runs (5 atoms): 27 s (1,728 k-points) and 38 s (3,200 k-points) on 4 vCPUs (AMD EPYC).", "r²SCAN single point (5 atoms, 800 k-points): 20 s on 4 vCPUs (AMD EPYC).", "Together these used 5.7 vCPU-minutes."]}}